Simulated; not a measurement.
{"formula": "Tl2PbZrSe4", "space_group": "C2/c", "property": "effective masses", "method": {"name": "r²SCAN+rVV10 without spin–orbit coupling or phonons, as the bare bands' conductivity masses, averaged over each edge's carriers at 300 K", "program": "The DFT code and BoltzTraP2 26.3.1", "known_error": "Without spin–orbit coupling, masses in compounds of Tl, Pb, Bi, Po or At can be far off, and in our tests on two lead chalcogenides were about four times the measured ones or more."}, "notes": ["A carrier's mass is the harmonic mean over directions.", "The distance to the next band is the least at one k-point, among the states within 0.1 eV of the edge.", "Spin–orbit coupling on its heavy atoms can change the masses markedly.", "Coordinates of k are in the reciprocal axes of the conventional cell.", "The remaining notes are on the crystal's structure and ground state.", "Without spin–orbit coupling, the gap in r²SCAN+rVV10 of a compound of Pb, Bi or Po can be far wider than the real one, as it is in PbTe and Bi₂Te₃.", "With spin–orbit coupling a gap in r²SCAN+rVV10 is usually too narrow, so it needn't be nearer the real one than the gap without."], "values": {"electron_mass_mₑ": 0.35, "electron_masses_by_direction_mₑ": {"at 31° from a": 0.25, "along b": 0.35, "at 31° from the normal to the ab plane": 0.56}, "electron_density_of_states_mass_mₑ": 0.36, "effective_density_of_conduction_states_at_300_K_per_cm3": 5.4e+18, "conduction_bottom_at": "Γ", "distance_to_the_next_conduction_band_eV": 0.29, "hole_mass_mₑ": 0.31, "hole_masses_by_direction_mₑ": {"at 6° from the normal to the bc plane": 0.2, "along b": 0.39, "at 6° from c": 0.49}, "hole_density_of_states_mass_mₑ": 0.33, "effective_density_of_valence_states_at_300_K_per_cm3": 4.8e+18, "valence_top_at": "zone-boundary point k = (1, 0, 0)", "distance_to_the_next_valence_band_eV": 0.84}, "structure": {"cell": {"a": 15.899, "b": 8.495, "c": 7.043, "beta": 109.03}, "sites": [["Tl", "8f", 0.2482, 0.1259, 0.2304], ["Pb", "4e", 0, 0.8774, 0.25], ["Zr", "4e", 0, 0.3761, 0.25], ["Se", "8f", 0.1002, 0.3954, 0.0032], ["Se", "8f", 0.1091, 0.1554, 0.4685]], "relaxed_in": "r²SCAN+rVV10", "starting_structure": "a measured one from the Crystallography Open Database"}, "ground_state": {"method": "r²SCAN+rVV10", "program": "dft", "energy_above_hull_meV_per_atom": 0, "magnetic_order": "none"}, "run_times": {"this_property": ["r²SCAN+rVV10 single point with band energies, 6 runs (16 atoms, 24 k-points): from 19 s (bands at 40 k-points) to 1.7 min (bands at 320 k-points) on 16 vCPUs, summing to 5.8 min.", "BoltzTraP2, band interpolation and Boltzmann transport (16 atoms, 3 bands, 657 irreducible k-points): 22 s on 4 vCPUs (Intel Xeon).", "Together these used 94 vCPU-minutes."]}}